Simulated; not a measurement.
{"formula": "CsPmMnBr6", "space_group": "P312", "property": "relaxed structure and formation energy", "method": {"name": "r²SCAN+U+rVV10 (U = 1.7 eV on Mn)", "program": "our DFT code", "known_error": "On oxides and halides with a U in our tests, it missed measured formation enthalpies by 0.03 eV per atom and volumes by 2% on average. Its competing phases and elements may have used any of our builds. Put on one zero, their energies agreed within 0.13 meV per atom in nine of ten, but about one magnetic run in fifty ended in another state."}, "notes": ["A learned potential took the relaxation's first steps, and DFT finished it. No distortion of lower symmetry was looked for, except any that an order of spins or orbitals brings, so the crystal may be unstable against one.", "The hull is built from a list of measured and predicted phases of these elements, in the same method. Most of those were relaxed by a learned potential and then loosely by DFT, which in a few left the potential's cell as it was.", "The energies of the metals with a U, and of O₂, F₂ and Cl₂, each have a shift that is fitted to measured formation enthalpies.", "The density takes Pm's mass number as 145.", "Our list of phases has no other structure of this formula, so none was compared.", "Pm is calculated as trivalent, with its 4f electrons held in the core, so their moment and levels are left out. Its PAW file is pslibrary's, regenerated with an added f projector that was set by agreement with VASP.", "Holding 4f in the core leaves false steps in formation energy from one lanthanide to the next. The energy above the hull mostly cancels these steps. A frozen 4f shell overstates the lanthanides' contraction. In our r²SCAN tests against measured cells, insulators' volumes were typically 2% too large with Pr or Nd and 1 to 2% too small with Dy to Tm, against 0.5% too large with Y, La or Lu.", "Promethium has no stable isotope, so this crystal is radioactive.", "In our tests on five chlorides and bromides, the gap in r²SCAN with a U was up to 1.5 eV too narrow.", "r²SCAN+U+rVV10 can choose the wrong magnetic order, or give one to a crystal that really has none."], "caution": "Some of these results are doubtful; see the notes after them.", "values": {"formation_energy_eV_per_atom": -1.811, "energy_above_hull_meV_per_atom": 66, "band_gap_eV": 3.93, "gap_is_direct": false, "least_direct_gap_eV": 3.94, "density_g_per_cm3": 3.8, "volume_Å3_per_atom": 39.46, "magnetic_order_without_4f_moments": "ferromagnetic", "kind_of_order_is_decided_in_this_method": false, "net_moment_without_4f_moments_μB_per_formula_unit": 5.0, "dimensions_of_bonding": 3, "is_polar": false, "nearest_neighbours_Å": {"Mn–Br": 2.71, "Pm–Br": 2.87, "Cs–Br": 3.56}, "neighbours": {"Cs": "6 Br at 3.56 Å [CsBr₆ octahedron, angles 81 to 101°]", "Pm": "6 Br at 2.87 Å [PmBr₆ octahedron, angles 81 to 97°]", "Mn": "6 Br at 2.71 Å [MnBr₆ octahedron, angles 87 to 98°]", "Br": "1 Mn at 2.71 Å, 1 Pm at 2.87 Å and 1 Cs at 3.56 Å"}, "lowest_mixture_of_other_formulas": [{"formula": "CsPm2Br7", "space_group": "Pnma", "share_of_atoms": 0.556, "formation_energy_eV_per_atom": -2.179, "structure_is_by_analogy": true}, {"formula": "CsMnBr3", "space_group": "P6_3/mmc", "share_of_atoms": 0.278, "formation_energy_eV_per_atom": -1.643, "structure_is_from": "the Materials Project"}, {"formula": "MnBr2", "space_group": "P-3m1", "share_of_atoms": 0.167, "formation_energy_eV_per_atom": -1.259, "structure_is_from": "the Materials Project"}], "energy_above_that_mixture_meV_per_atom": 66}, "structure": {"cell": {"a": 7.195, "c": 7.923}, "sites": [["Cs", "1a", 0, 0, 0], ["Pm", "1d", "1/3", "2/3", 0.5], ["Mn", "1f", "2/3", "1/3", 0.5], ["Br", "6l", 0.3805, 0.0175, 0.2965]], "relaxed_in": "r²SCAN+U+rVV10 (U = 1.7 eV on Mn)", "before_relaxation": {"source": "a calculated one from the Alexandria database", "space_group": "P312", "cell": {"a": 7.316, "c": 8.107}, "sites": [["Cs", "1a", 0, 0, 0], ["Pm", "1d", "1/3", "2/3", 0.5], ["Mn", "1f", "2/3", "1/3", 0.5], ["Br", "6l", 0.3874, 0.0178, 0.3007]]}}, "notes_on_the_results": {"notes": ["Another state ties with parallel spins, which are shown by convention.", "Through its 6 Br, Pm shares edges with 3 Mn. Through its 6 Br, Mn shares edges with 3 Pm. That count leaves out Cs.", "The formation energy is relative to bcc Cs, double hcp Pm, Mn's fitted energy and solid Br₂.", "The magnetic order is undecided, since the lowest states are too close to rank with confidence. The spins lie 7.2 Å or more apart and hardly couple, so they would be paramagnetic at all but the lowest temperatures.", "The gap depends on the order: in r²SCAN+U+rVV10 and on the same k-points, another state, with opposed spins and no net moment, has a gap that is 0.16 eV wider.", "Occupations of the d shells' natural orbitals, out of 1 for each spin, with U = 1.7 eV on Mn: Mn, majority 1.00 × 5 and minority 0.10 × 2, 0.02 × 3.", "The band gap is indirect, from a point near k = (0, 0, 0.17) to Γ. At their nearest, the two edges' k-points lie 0.13 Å⁻¹ apart. Both edges of the gap belong to the majority spin. The least direct gap within one spin lies at a point near k = (0, 0, 0.08). Here k is in the reciprocal axes of the conventional cell."]}, "run_times": {"relaxation_and_ground_state": ["The learned potential PET-OMat, first guess at the structure, which DFT may not use (9 atoms): 8 s on 4 vCPUs (AMD EPYC).", "Our DFT code, r²SCAN+U+rVV10 single point, 6 runs (spin-polarised): from 5 s (9 atoms, 24 k-points, light settings) to 19 s (18 atoms, 12 k-points, light settings) on 4 vCPUs (AMD EPYC), summing to 63 s.", "Our DFT code, r²SCAN+U+rVV10 relaxation, 4 runs (spin-polarised): from 7 s (9 atoms, 150 k-points, 2 steps) to 26 s (18 atoms, 96 k-points, 2 steps) on 16 vCPUs, summing to 59 s.", "Our DFT code, r²SCAN+U+rVV10 single point with band energies, 3 runs (9 atoms, 192 k-points, spin-polarised): from 9 s (bands at 7 k-points) to 12 s (bands at 34 k-points) on 16 vCPUs (AMD EPYC), summing to 31 s.", "Together these used 29 vCPU-minutes."]}}